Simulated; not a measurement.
{"formula": "HfZr3O8", "space_group": "P-1", "property": "barrier to an ion's migration", "of": {"ion": "O", "charge": -2, "mechanism": "vacancy", "path": "the easiest"}, "method": {"name": "HSE06 in a supercell, on paths from nudged elastic bands in the learned potential PET-MAD", "program": "The DFT code, with UPET 0.3.1 and ASE 3.30 for the paths", "known_error": "In our tests on 21 barriers of charged defects in insulators, nearly all of them vacancies, HSE06 missed the measured one by 0.16 eV on average and was too low in 17, where r²SCAN missed by 0.13 eV."}, "notes": ["The barrier is the least energy, above the lowest form of one isolated vacancy, at which the hops that were found join into an endless path. The energy to make the vacancy, its binding to other defects, and zero-point motion are left out.", "The supercell has 96 atoms and repeats every 10.6 Å, with the crystal's lattice held. The vacancy is made by removing O²⁻, against a uniform background charge, so no polaron goes with it. The lattice is r²SCAN's, and HSE06's own could give another barrier. The potential has no notion of charge, so its own energies may be those of another charge.", "The potential's own figures and the size corrections come from structures that the learned potential PET-MAD relaxed and DFT didn't. The potential was trained on r²SCAN, and has no notion of charge.", "Each energy has its own size correction, for the strain between the defect and its periodic copies, which the potential finds in a cell of 288 atoms. By a sum over point charges, the charge's interaction with its copies makes the barrier too high by about 0.5 eV divided by the static permittivity, which wasn't calculated.", "HSE06 samples the supercell's whole zone with one special k-point.", "An element's sites are numbered in the order in which the structure lists them.", "The search follows a limited number of forms and hops, and can miss a lower path.", "Fixed settings of the search for hops, unless a run says otherwise: BFGS relaxes the defect's forms to 0.015 eV/Å or for 150 steps, whichever comes first. Each hop is first relaxed halfway along, in up to 5 of the roomiest ways past the atoms in between. Only hops that may bear on a barrier, and a few more, get a band, by one of those ways. Another way gets one only if its middle lies below that band's top, so a lower way can be missed. A band starts with 5 to 9 images between its ends, and has springs of 1 eV/Å² and the improved tangent. FIRE moves it to 0.3 eV/Å or for 25 steps, and then, with its top image climbing and looser limits for the others, to 0.04 eV/Å or for 80 steps. A band that passes a resting place is split there. A top image that hasn't settled is then moved on its own, by BFGS. A hop is given up if its ends relax to other places, if over 0.12 eV/Å is left on its top image, or if an atom jumps over 2.2 Å between images. In a larger cell BFGS relaxes each form and saddle to 0.01 eV/Å or for 110 steps, with a saddle kept from moving along its band. Any band still running 120 minutes into the search is stopped, and so is any relaxation at 180 minutes.", "Fixed settings of DFT's correction of a hop: it takes up to 10 quasi-Newton steps, which start from the potential's force constants and move no atom over 0.2 Å. They end once the next is predicted to change the energy by under 0.02 eV, or 0.06 after the last that is allowed, and that change is added. A saddle whose first forces reach 0.15 eV/Å (rms) is also tested by a step off it, if any step is left. HSE06 takes its own such steps after the semilocal functional's, from that one's geometry and force constants wherever it has settled the cell.", "The values leave out spin–orbit coupling.", "The remaining notes are on the crystal's structure and ground state.", "The gap in r²SCAN is typically 20 to 30% too narrow, by our tests."], "values": {"barrier_eV": 0.83, "path_crosses_the_crystal": "along b", "hops_calculated_in_DFT": [{"between": "O7 and O6", "length_Å": 2.79, "direction": "in the bc plane", "saddle_above_the_lowest_form_eV": 0.81}, {"between": "O7 and O6", "length_Å": 2.81, "direction": "in the bc plane", "saddle_above_the_lowest_form_eV": 0.83}, {"between": "O5 and O8", "length_Å": 2.8, "saddle_above_the_lowest_form_eV": 0.83}, {"between": "O5 and O8", "length_Å": 2.8, "saddle_above_the_lowest_form_eV": 0.86}], "energy_above_the_lowest_form_eV": {"O7": 0.0, "O6": 0.03, "O5": 0.04, "O8": 0.05}, "neighbours_of_the_moving_ion": {"at_the_limiting_saddle": "2 Zr at 2.04 to 2.18 Å and 1 Hf at 2.69 Å", "nearest_other_atom_there": "O at 2.64 Å", "nearest_Zr_there_had_they_not_moved": "1.94 to 2.35 Å", "nearest_Zr_when_it_is_on_its_lattice_site": "2 at 2.07 to 2.16 Å"}, "size_correction_in_the_barrier_eV": -0.01, "by_the_learned_potential_alone": {"barrier_eV": 0.77, "energies_along_the_limiting_hop_without_size_correction_eV": [0.0, 0.15, 0.55, 0.78, 0.67, 0.37, 0.05], "limiting_hop_bows_by_Å": 0.4}}, "structure": {"cell": {"a": 5.144, "b": 5.322, "c": 10.43, "alpha": 89.94, "beta": 89.92, "gamma": 80.59}, "sites": [["Hf", "2i", 0.2236, 0.2091, 0.2291], ["Zr", "2i", 0.2233, 0.2091, 0.7292], ["Zr", "2i", 0.2245, 0.7098, 0.021], ["Zr", "2i", 0.224, 0.7095, 0.5214], ["O", "2i", 0.0488, 0.9766, 0.8782], ["O", "2i", 0.0497, 0.4786, 0.8709], ["O", "2i", 0.052, 0.9795, 0.3781], ["O", "2i", 0.0527, 0.4774, 0.3706], ["O", "2i", 0.4295, 0.3435, 0.583], ["O", "2i", 0.4305, 0.3447, 0.0842], ["O", "2i", 0.4308, 0.8467, 0.1667], ["O", "2i", 0.4322, 0.8427, 0.6669]], "relaxed_in": "r²SCAN", "starting_structure": "an ordered model of a disordered alloy, made by putting other elements into a structure from the Materials Project or the Crystallography Open Database and relaxing it with the learned potential PET-OMat"}, "ground_state": {"method": "r²SCAN", "program": "dft", "energy_above_hull_meV_per_atom": 0, "magnetic_order": "none"}, "notes_on_the_results": {"notes": ["As the potential relaxes it, without DFT, the vacancy is lowest at O7. It is 0.03 eV higher at O8, 0.05 eV higher at O6, 0.05 eV higher at O5 and 0.69 eV higher at O2.", "For comparison, r²SCAN by the DFT code puts the limiting saddle 0.76 eV above the same form of the vacancy, with the same correction for the cell's size, where HSE06 has 0.83.", "On the vacancy as r²SCAN had relaxed it, HSE06 found forces of 0.14 eV/Å (rms), and took 1 step, which moved atoms by up to 0.05 Å. On the saddle as r²SCAN had relaxed it, HSE06 found forces of 0.14 eV/Å (rms), and took 1 step, which moved atoms by up to 0.06 Å.", "Of 53 candidate hops, the potential has a finished band for 18. With no correction for the cell's size, it has the limiting hop's top at 0.78 eV. The lowest hops that this calculation left to the potential are one from O6 to O2, of 2.54 Å, with its top at 0.90 eV; one from O7 to O1, of 2.54 Å, at 0.93 eV; one from O5 to O4, of 2.55 Å, at 0.94 eV. Those with no finished band include one from O2 to O1, of 2.65 Å along b, whose roughly relaxed middle lies at 1.77 eV.", "HSE06's barrier was sought only for the easiest path. In the semilocal functional, the easiest path takes 0.76 eV, and joining hops into one network in all three directions takes 0.96 eV, by a calculation that rests partly on structures which only the potential relaxed.", "In the supercell the potential has 0.78 eV for the saddle that limits its own easiest path, and on the same structures, with no atom moved, a second potential, PET-OMat, has 0.75 eV."]}, "run_times": {"this_property": ["HSE06 single point, 17 runs: from 16 s (24 atoms, 12 k-points) to 89 s (95 atoms, 1 k-point, charged cell) on 16 vCPUs (AMD EPYC), summing to 22 min.", "r²SCAN single point, 17 runs: from 10 s (24 atoms, 12 k-points) to 40 s (95 atoms, 1 k-point, charged cell) on 4 vCPUs (AMD EPYC), summing to 9.9 min.", "The learned potential PET-MAD, relaxations and nudged elastic bands for a vacancy's hops, then single points of the smaller cell in PET-OMat (95 atoms, at least 18 paths, minima and saddles relaxed again with 287 atoms): 11 min on 16 vCPUs (AMD EPYC).", "The learned potential PET-MAD, finite-difference Hessian to precondition DFT's steps, 8 runs (95 atoms): 87 to 97 s each on 4 vCPUs, summing to 12 min.", "Together these used 10 vCPU-hours."]}}